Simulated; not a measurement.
{"formula": "CsCeBr4", "space_group": "Cmcm", "property": "altermagnetism and spin splitting", "method": {"name": "r²SCAN+U (U = 1 eV on Ce)", "program": "dft", "known_error": "Its classing of a given order agreed with a second analysis for all 137 antiferromagnets in our tests, so it is as sure as the calculated order and structure."}, "notes": ["These values belong to the calculated collinear order, which may well not be the real one, and another order would have others.", "In the calculated order, spins are opposed in all of the Ce–Ce pairs at 5.93 Å and in none at 8.28 Å. The real crystal's pattern can be another.", "The remaining notes are on the crystal's structure and ground state.", "In our tests on UO₂, CeO₂ and CeF₃, the gap in r²SCAN+U was about 1 to 3 eV too narrow (against the measured gaps in Chen and Kaltsoyannis, J. Phys. Chem. C 126, 11426, 2022; Lukens et al., Chemical Science, 2023; and Itoh et al., Journal of Luminescence, 2009).", "r²SCAN+U can choose the wrong magnetic order, or give one to a crystal that really has none."], "caution": "The crystal's structure or ground state is in some doubt; see the notes after the results.", "values": {"is_altermagnet": false, "largest_spin_moment_within_a_sphere_μB": 1.0}, "structure": {"cell": {"a": 5.932, "b": 21.82, "c": 8.284}, "sites": [["Cs", "4c", 0, 0.3324, 0.25], ["Ce", "4c", 0, 0.097, 0.25], ["Br", "4a", 0, 0, 0], ["Br", "4c", 0, 0.5928, 0.25], ["Br", "8f", 0, 0.1869, 0.004]], "relaxed_in": "r²SCAN+U (U = 1 eV on Ce)", "starting_structure": "a calculated one from the Alexandria database"}, "ground_state": {"method": "r²SCAN+U", "program": "dft", "energy_above_hull_meV_per_atom": 55, "magnetic_order": "antiferromagnetic", "kind_of_order_is_decided_in_this_method": false}, "notes_on_the_results": {"notes": ["It isn't an altermagnet, since a translation takes one spin's atoms to the other's, which makes the two spins' bands the same at every k-point. None of the orders that were searched is one.", "The remaining notes are on the crystal's structure and ground state.", "The magnetic order is undecided, since the states that were compared may fill their orbitals differently."]}}